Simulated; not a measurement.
{"formula": "CaSeO4·2H2O", "space_group": "C2/c", "property": "relaxed structure and formation energy", "method": {"name": "r²SCAN+rVV10", "program": "dft", "known_error": "On layered crystals in our tests, it missed measured formation enthalpies by 0.08 eV per atom and volumes by 1.9% on average. Its competing phases and elements may have used any of our builds. Put on one zero, their energies agreed within 0.13 meV per atom in nine of ten, but about one magnetic run in fifty ended in another state."}, "notes": ["A learned potential took the relaxation's first steps, and DFT finished it. No distortion of lower symmetry was looked for, except any that an order of spins or orbitals brings, so the crystal may be unstable against one.", "The hull is built from a list of measured and predicted phases of these elements, in the same method. Most of those were relaxed by a learned potential and then loosely by DFT, which in a few left the potential's cell as it was.", "The formation energy leaves out zero-point energy, which matters with so much hydrogen.", "A label such as H1 counts that element's sites, in the structure's order.", "The formation energy is relative to fcc Ca, H₂ molecules, trigonal Se and O₂ molecules.", "Our list of phases has no other structure of this formula, so none was compared.", "The gap in r²SCAN+rVV10 is typically 20 to 30% too narrow, by our tests."], "structure": {"cell": {"a": 6.472, "b": 15.383, "c": 5.78, "beta": 116.8}, "sites": [["Ca", "4e", 0, 0.1678, 0.25], ["H", "8f", 0.2447, 0.0038, 0.574], ["H", "8f", 0.2443, 0.4154, 0.2575], ["Se", "4e", 0, 0.6707, 0.25], ["O", "8f", 0.1, 0.2691, 0.5884], ["O", "8f", 0.2227, 0.0666, 0.567], ["O", "8f", 0.2253, 0.3882, 0.9417]], "relaxed_in": "r²SCAN+rVV10", "before_relaxation": {"source": "a calculated one from the Materials Project", "space_group": "C2/c", "cell": {"a": 6.689, "b": 15.559, "c": 5.88, "beta": 116.3}, "sites": [["Ca", "4e", 0, 0.1694, 0.25], ["H", "8f", 0.2409, 0.0064, 0.5704], ["H", "8f", 0.2494, 0.414, 0.2578], ["Se", "4e", 0, 0.6682, 0.25], ["O", "8f", 0.1037, 0.2709, 0.593], ["O", "8f", 0.2133, 0.0688, 0.5658], ["O", "8f", 0.2191, 0.3912, 0.9435]]}}, "values": {"formation_energy_eV_per_atom": -1.47, "energy_above_hull_meV_per_atom": 3, "cohesive_energy_eV_per_atom": 4.08, "band_gap_eV": 4.96, "gap_is_direct": true, "least_direct_gap_eV": 4.96, "density_g_per_cm3": 2.83, "volume_Å3_per_atom": 10.7, "magnetic_order": "none", "dimensions_of_bonding": 2, "is_polar": false, "nearest_neighbours_Å": {"H–O": 0.98, "Se–O": 1.64, "Ca–O": 2.34}, "neighbours": {"Ca": "8 O at 2.34 to 2.63 Å", "H1 and H2": "1 O at 0.98 Å, facing 1 O at 1.79 to 1.82 Å (O–H···O 171 to 175°)", "Se": "4 O (2 at 1.64 and 2 at 1.65 Å) [SeO₄ tetrahedron, angles 104 to 113°]", "O1": "1 Se at 1.64 Å and 2 Ca at 2.35 and 2.52 Å", "O2": "2 H at 0.98 Å (106° apart) and 1 Ca at 2.34 Å", "O3": "1 Se at 1.65 Å and 1 Ca at 2.63 Å"}, "lowest_mixture_of_other_formulas": [{"formula": "H2O", "space_group": "R-3", "share_of_atoms": 0.5, "formation_energy_eV_per_atom": -1.067, "structure_is_from": "the Materials Project"}, {"formula": "CaSeO4", "space_group": "I4_1/a", "share_of_atoms": 0.5, "formation_energy_eV_per_atom": -1.879, "structure_is_from": "the Materials Project"}], "energy_above_that_mixture_meV_per_atom": 3}, "measured": ["Measured: density 2.68 g/cm³ (monoclinic, 298 K).", "Measured: density 2.672 g/cm³.", "Measured: density 2.75 g/cm³ (monoclinic).", "Measured: formation enthalpy -407.9 kcal/mol for CaSeO4(H2O)2 (298 K).", "Measured: formation enthalpy -407.9 kcal/mol for CaSeO4(H2O)2, or -1.474 eV/atom (298 K).", "Measured: formation enthalpy -1709 kJ/mol for CaSeO4(H2O)2 (powder, 298 K, solution calorimetry)."], "notes_on_the_results": {"notes": ["Through its 8 O, Ca shares edges with 2 Ca and 2 Se, and corners with 2 Se. Through its 4 O, Se shares edges with 2 Ca, and corners with 2 Ca.", "The strongest bonds, judged by their lengths, form layers, and the shortest contact between those is H–O at 1.79 Å. Between atoms other than H it is O–O at 2.77 Å.", "No moments survive from a start with parallel spins.", "The band gap is direct, at Γ."]}, "run_times": {"relaxation_and_ground_state": ["r²SCAN+rVV10 single point (24 atoms, 40 k-points, spin-polarised): 7 s on 16 vCPUs (AMD EPYC).", "r²SCAN+rVV10 relaxation, 2 runs (24 atoms): 9 s (40 k-points, 9 steps) and 9 s (168 k-points, 2 steps) on 16 vCPUs (AMD EPYC).", "r²SCAN+rVV10 single point with band energies, 2 runs (24 atoms, 40 k-points): 6 s (bands at 15 k-points) and 10 s (bands at 91 k-points) on 16 vCPUs (AMD EPYC).", "Together these used 11 vCPU-minutes."]}}